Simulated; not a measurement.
{"formula": "CaSb2F12", "space_group": "P-1", "property": "quasiparticle band gap", "method": {"name": "G₀W₀ from r²SCAN, without phonons or spin–orbit coupling, but for the values that name the coupling", "program": "dft", "known_error": "In our tests on 11 crystals to which it gave over 7 eV, G₀W₀ from r²SCAN missed the measured band gap by 0.45 eV on average and by up to 0.9, and was too wide in all five oxides and too narrow in three of four fluorides."}, "notes": ["For the gap with spin–orbit coupling, each band edge is moved as the coupling moves it in r²SCAN.", "Excitons absorb light below this gap: in our calculations on halides by 0.1 eV in a network with a narrow gap, as in PbI₂, and by 0.5 to 2.3 eV where the gap is wide or the complexes are separate, as in NaCl, LiF and Cs₂TiBr₆.", "The DFT code gives the quasiparticle levels, and our own scripts extrapolate them in plane waves and k-points and interpolate them onto a denser mesh of k-points.", "Coordinates of k are in the reciprocal axes of the conventional cell."], "caution": "Some of these results are doubtful; see the notes after them.", "values": {"band_gap_eV": 10.12, "gap_type": "indirect, but nearly direct", "valence_top_at": "zone-boundary point k = (0, 0, 0.5)", "conduction_bottom_at": "Γ", "least_direct_gap_eV": 10.13, "least_direct_gap_at": "Γ", "numerical_error_eV": 0.1, "quasiparticle_weight_at_valence_top": 0.8, "quasiparticle_weight_at_conduction_bottom": 0.87, "gap_between_the_same_states_in_r²SCAN_eV": 5.98, "gap_between_the_same_states_with_bare_exchange_eV": 18.1, "band_gap_with_spin_orbit_eV": 10.12, "gap_type_with_spin_orbit": "direct, or nearly so", "valence_top_with_spin_orbit_at": "Γ", "least_direct_gap_with_spin_orbit_eV": 10.12}, "structure": {"cell": {"a": 5.076, "b": 5.645, "c": 8.608, "alpha": 105.23, "beta": 90.65, "gamma": 115.41}, "sites": [["Ca", "1a", 0, 0, 0], ["Sb", "2i", 0.2349, 0.4784, 0.7255], ["F", "2i", 0.1685, 0.741, 0.2862], ["F", "2i", 0.1938, 0.7225, 0.629], ["F", "2i", 0.2155, 0.7169, 0.9308], ["F", "2i", 0.2929, 0.2723, 0.8587], ["F", "2i", 0.2928, 0.2584, 0.5413], ["F", "2i", 0.3472, 0.2907, 0.216]], "relaxed_in": "r²SCAN+rVV10", "starting_structure": "a guess, made by putting other elements into another crystal's structure, and relaxing or resizing it with learned potentials"}, "ground_state": {"method": "r²SCAN+rVV10", "program": "dft", "energy_above_hull_meV_per_atom": 0, "band_gap_eV": 5.94, "band_gap_with_spin_orbit_eV": 5.94, "magnetic_order": "none"}, "notes_on_the_results": {"notes": ["G₀W₀ starts from r²SCAN without rVV10, whose gap on this structure is 5.97 eV.", "Other k-points, in another valley or along a flat band, lie so near an edge in energy that whether the gap is direct is too close to tell. Taken at face value, the valence band is 0.01 eV lower at Γ than at the zone-boundary point k = (0, 0, 0.5).", "In r²SCAN+rVV10 the valence-band top is at a point near k = (0.33, −0.25, 0), where G₀W₀'s band is too near its own top to tell which is higher.", "On 32 k-points, with the screening and the empty bands cut off at 100 eV, G₀W₀'s gap is an unconverged 9.82 eV. Extrapolating the mesh, from 12 and 32 points, changes that by −0.01 eV. Extrapolating the basis, by runs with harder PAW files and cutoffs of up to 260 eV on a coarser mesh, and by a remainder that is fitted to higher cutoffs in small cells, changes it by +0.31 eV. The numerical error is about ±0.10 eV, mostly from the basis.", "Leaving out phonons usually makes so wide a gap wider than the real one, but G₀W₀ itself can fall short here, and the two errors then partly cancel: against measured gaps with the phonons' narrowing removed, G₀W₀ from r²SCAN was 0.3 eV too narrow in MgO and 0.9 in LiF.", "Spin–orbit coupling changes r²SCAN's gap by under 0.02 eV."]}, "run_times": {"this_property": ["G₀W₀@r²SCAN quasiparticle energies with their ground state, 4 runs (15 atoms): from 12 s (4 k-points, 545 bands, 100 eV screening cutoff) to 45 s (4 k-points, 1,092 bands, 165 eV screening cutoff) on 4 vCPUs (Intel Xeon), summing to 1.8 min.", "G₀W₀@r²SCAN quasiparticle energies with their ground state, 2 runs (15 atoms): 23 s (4 k-points, 2,094 bands, 260 eV screening cutoff) and 25 s (32 k-points, 545 bands, 100 eV screening cutoff) on 16 vCPUs (AMD EPYC).", "r²SCAN+rVV10 single point with band energies (15 atoms, 48 k-points, bands at 17 k-points): 5 s on 16 vCPUs (Intel Xeon).", "r²SCAN+rVV10 single point with band energies (15 atoms, 48 k-points, bands at 2 k-points): 12 s on 4 vCPUs (Intel Xeon).", "r²SCAN single point (15 atoms, 48 k-points): 8 s on 4 vCPUs (AMD EPYC).", "r²SCAN single point (15 atoms, 210 k-points): 10 s on 16 vCPUs (AMD EPYC).", "r²SCAN single point with band energies, 2 runs (15 atoms, 48 k-points): 8 s (bands at 44 k-points) and 14 s (bands at 190 k-points) on 16 vCPUs (AMD EPYC).", "r²SCAN+SOC single point with band energies (15 atoms, 48 k-points, with a search for the band edges over many further k-points): 19 s on 16 vCPUs (Intel Xeon).", "r²SCAN single point with band energies (15 atoms, 48 k-points, bands at 2 k-points): 13 s on 4 vCPUs (Intel Xeon).", "Together these used 37 vCPU-minutes."]}}